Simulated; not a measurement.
{"formula": "La2Pd3ZnSi4", "space_group": "P-4m2", "property": "relaxed structure and formation energy", "method": {"name": "r²SCAN", "program": "dft", "known_error": "On alloys and other crystals with few anions or none in our tests, it missed measured formation enthalpies by 0.05 eV per atom and volumes by 1.5% on average. Its competing phases and elements may have used any of our builds. Put on one zero, their energies agreed within 0.13 meV per atom in nine of ten, but about one magnetic run in fifty ended in another state."}, "notes": ["A learned potential took the relaxation's first steps, and DFT finished it. No distortion of lower symmetry was looked for, except any that an order of spins or orbitals brings, so the crystal may be unstable against one.", "The hull is built from a list of measured and predicted phases of these elements, in the same method. Most of those were relaxed by a learned potential and then loosely by DFT, which in a few left the potential's cell as it was.", "In our tests the cohesive energies of 22 transition metals missed by 0.4 eV per atom on average, and a compound carries its elements' errors in proportion.", "The states at the Fermi level are averaged over about 0.1 eV.", "A label such as Pd1 counts that element's sites, in the structure's order.", "Our list of phases has no other structure of this formula, so none was compared."], "values": {"formation_energy_eV_per_atom": -0.857, "energy_above_hull_meV_per_atom": 20, "cohesive_energy_eV_per_atom": 4.89, "band_gap_eV": 0.0, "states_at_fermi_level_per_eV_per_atom": 0.34, "unenhanced_sommerfeld_coefficient_mJ_per_K2_per_mol_of_atoms": 0.8, "density_g_per_cm3": 7.0, "volume_Å3_per_atom": 18.37, "magnetic_order": "none", "dimensions_of_bonding": 3, "is_polar": false, "nearest_neighbours_Å": {"Pd–Si": 2.45, "Zn–Si": 2.53, "La–Si": 3.24}, "neighbours": {"La": "8 Si (4 at 3.24 and 4 at 3.29 Å), 6 Pd (4 at 3.28 and 2 at 3.33 Å) and 2 Zn at 3.33 Å [1 more Si at 3.94 Å]", "Pd1": "4 Si at 2.53 Å, 4 Zn at 3.01 Å and 4 La at 3.33 Å", "Pd2": "5 Si (4 at 2.45 and 1 at 2.49 Å) and 4 La at 3.28 Å", "Zn": "4 Si at 2.53 Å, 4 Pd at 3.01 Å and 4 La at 3.33 Å", "Si1 and Si2": "4 Pd at 2.45 Å, 4 Si at 3.01 Å and 4 La at 3.29 Å", "Si3": "3 Pd (1 at 2.49 and 2 at 2.53 Å), 2 Zn at 2.53 Å and 4 La at 3.24 Å"}, "shortest_distances_of_other_pairs_Å": {"Pd–Pd": 3.86}, "lowest_mixture_of_other_formulas": [{"formula": "LaPd2Si2", "space_group": "I4/mmm", "share_of_atoms": 0.5, "formation_energy_eV_per_atom": -0.958, "structure_is_from": "the Materials Project"}, {"formula": "LaPdZnSi2", "space_group": "I-4m2", "share_of_atoms": 0.5, "formation_energy_eV_per_atom": -0.796, "structure_is_from": "Alexandria"}], "energy_above_that_mixture_meV_per_atom": 20}, "structure": {"cell": {"a": 4.257, "c": 10.14}, "sites": [["La", "2g", 0, 0.5, 0.253], ["Pd", "1a", 0, 0, 0], ["Pd", "2g", 0, 0.5, 0.6189], ["Zn", "1b", 0.5, 0.5, 0], ["Si", "1c", 0.5, 0.5, 0.5], ["Si", "1d", 0, 0, 0.5], ["Si", "2g", 0, 0.5, 0.8645]], "relaxed_in": "r²SCAN", "before_relaxation": {"source": "a calculated one from the Alexandria database", "space_group": "P-4m2", "cell": {"a": 4.286, "c": 10.11}, "sites": [["La", "2g", 0, 0.5, 0.2528], ["Pd", "1a", 0, 0, 0], ["Pd", "2g", 0, 0.5, 0.6192], ["Zn", "1b", 0.5, 0.5, 0], ["Si", "1c", 0.5, 0.5, 0.5], ["Si", "1d", 0, 0, 0.5], ["Si", "2g", 0, 0.5, 0.8643]]}}, "notes_on_the_results": {"notes": ["The formation energy is relative to double hcp La, fcc Pd (ferromagnetic in r²SCAN, unlike the real metal; the moments lower that metal by about 10 meV per Pd atom), hcp Zn and diamond Si.", "No lower state came from starting with parallel or opposed spins."]}, "run_times": {"relaxation_and_ground_state": ["The learned potential PET-MAD, first guess at the structure, which DFT may not use (10 atoms): 9 s on 4 vCPUs (AMD EPYC).", "r²SCAN single point, 8 runs (10 atoms): from 9 s (196 k-points, light settings) to 33 s (192 k-points, spin-polarised, light settings) on 4 vCPUs (AMD EPYC), summing to 2.2 min.", "r²SCAN single point, 4 runs (20 atoms, spin-polarised, light settings): from 14 s (98 k-points) to 21 s (96 k-points) on 16 vCPUs (AMD EPYC), summing to 69 s.", "r²SCAN relaxation, 2 runs (10 atoms): 10 s (216 k-points, 5 steps) and 15 s (486 k-points, 4 steps) on 16 vCPUs (AMD EPYC).", "r²SCAN single point with band energies (10 atoms, 256 k-points, bands at 126 k-points): 14 s on 16 vCPUs (AMD EPYC).", "Together these used 38 vCPU-minutes."]}}